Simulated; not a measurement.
{"formula": "AgCuAl2Se4", "space_group": "I-42m", "property": "point defect", "of": {"defect": "Cu on Al's site"}, "method": {"name": "r²SCAN supercell at one k-point, searched from several starting structures in PBEsol, corrected for its size, and set against HSE06's band edges", "program": "VASP 6.6.1, with our DFT code for the band edges and the permittivity, and pydefect 0.10.1 for the correction", "known_error": "This sort of defect wasn't checked systematically, but donors' levels deeper than 0.1 eV were 0.4 eV from measured ones on average, and anion vacancies' 0.6 eV; formation energies were 0.5 eV off for Schottky and Frenkel pairs, nearly all in halides, and a like calculation of neutral oxygen vacancies was 0.8 eV off."}, "notes": ["Charges from +2 to −4 were calculated, in a supercell of 48 atoms whose images lie 10.6 Å apart. There, at one mean-value k-point, away from Γ, VASP relaxed 20 defect structures with PBEsol, and then, with r²SCAN, the best at each charge that the defect held. A relaxation stops, often at its first step in the second functional, once it is predicted to gain under 4 meV more in the first or 8 meV in the second, and that gain is counted. One that runs out of steps may have up to 50 meV left. The size correction (after Kumagai and Oba) uses a static permittivity of 8.3 to 8.9 by axis.", "Where Cu has a partly filled d or f shell, its levels are less sure, since r²SCAN misplaces such a shell.", "Each charge's spin was chosen at a k-point that splits degenerate levels, and in PBEsol unless another came close there, so a higher one may be the true one. Only the nearest neighbours are listed, so longer bonds may be left out.", "The remaining notes are on the crystal's structure and ground state.", "r²SCAN puts Cu's and Ag's filled d levels too high, so such a compound's gap is typically 0.6 to 1.1 eV too narrow, and can close."], "caution": "Some of these results are doubtful; see the notes after them.", "values": {"host_band_gap_eV": 1.75, "stable_charges": [0, -1, -2], "further_charges_may_be_stable": true, "transition_levels": [{"charges": "0/-1", "above_valence_band_eV": null, "below_conduction_band_eV": null}, {"charges": "-1/-2", "above_valence_band_eV": null, "below_conduction_band_eV": null}], "formation_energy_with_fermi_level_at_valence_band_top_eV": {"0": 0.8, "-1": null, "-2": 2.24}, "formation_energy_with_fermi_level_in_mid_gap_eV": null, "growth_for_these_energies": {"favours_the_defect": "most", "chemical_potentials_from_elements_at_0_K_eV": {"Cu": -0.1, "Al": -2.26}, "in_equilibrium_with": ["the phases into which the crystal would decompose, in its place", "solid CuAlSe₂ from the Materials Project", "solid Cu₂AlSe₃ from OQMD"]}, "opposite_growth": {"chemical_potentials_from_elements_at_0_K_eV": {"Cu": -0.05, "Al": -1.19}, "in_equilibrium_with": ["the phases into which the crystal would decompose, in its place", "elemental Ag", "solid AgAlSe₂ from the Materials Project", "solid CuAlSe₂ from the Materials Project", "solid CuAl₅Se₈ (structure by analogy)"], "adds_to_formation_energy_eV": 1.02}, "unpaired_electrons": {"0": 2, "-1": 1, "-2": 0}}, "structure": {"cell": {"a": 5.595, "c": 11.775}, "sites": [["Ag", "2a", 0, 0, 0], ["Cu", "2b", 0, 0, 0.5], ["Al", "4d", 0, 0.5, 0.25], ["Se", "8i", 0.2346, 0.2346, 0.368]], "relaxed_in": "r²SCAN", "starting_structure": "a calculated one from the Alexandria database"}, "ground_state": {"method": "r²SCAN", "program": "our DFT code", "energy_above_hull_meV_per_atom": 34, "magnetic_order": "none"}, "notes_on_the_results": {"notes": ["Aligned by the mean electrostatic potential, HSE06's valence-band top lies 0.59 eV below r²SCAN's, and its conduction-band bottom 0.07 eV above r²SCAN's, whose gap is 1.09 eV with the supercell's settings. Unless it is said below, a deep level stays put while those edges move, so its depth changes by that edge's shift.", "At a charge of 0 the hole has a wide orbital made of the band's own states, so that hole's energy is counted from the valence-band top, and moves with it from r²SCAN to HSE06. It isn't clear whether one of its orbitals shifts with a band edge from r²SCAN to HSE06, which leaves its acceptor level (between 0.15 and 0.72 eV above the valence-band top), its formation energy and its level (−1/−2) unsettled.", "At a charge of −2, it has 4 Se at 2.43 Å, where Al had 4 Se at 2.42 Å. At a charge of −1, with one unpaired electron and 31% of the atoms' spin on three Cu, it has 4 Se at 2.42 Å, where Al had 4 Se at 2.42 Å. At a charge of 0, with two unpaired electrons and 44% of the atoms' spin on five Cu, it has 4 Se at 2.42 Å, where Al had 4 Se at 2.42 Å.", "These energies put the crystal 34 meV per atom above its competing phases of other formulas, so it is taken as level with them, which narrows the chemical potentials' range or fixes them.", "At a charge of −2 the defect can capture a hole from the valence-band top, which frees 1.29 eV. Its luminescence isn't settled, since its level (−1/−2) turns on whether one of its orbitals moves with a band edge, which is in doubt, so these numbers are only for information. The atoms then move, by 0.8 amu^½ Å in mass-weighted distance, and give 0.07 eV to phonons, so the emission peaks at 1.22 eV. Of that relaxation, 0.05 eV is the correction for the cell's size, mostly for the ions' polarisation beyond it. The motion and its forces are only those within the cell. They relax too little within the cell for the phonons' energy to be told from noise, but by a classical estimate the band is 0.14 eV wide at half its height at 300 K. As it came, that energy is 33 meV, for a Huang–Rhys factor of 2.0, which is only for information. The two states' parabolas cross 5.7 eV up, which is the classical barrier to capture without light. Any error in HSE06's gap passes into these energies.", "These numbers aren't settled, and are only for information. With the Fermi level at the valence-band top, the formation energy came out at 0.95 eV at a charge of −1. Counted from the valence-band top, the runs put the level (0/−1) at 0.15 eV and the level (−1/−2) at 1.29 eV. In mid-gap the formation energy came out at 0.07 eV.", "With the Fermi level at the valence-band top, the formation energy is 1.61 eV at a charge of +2 and 0.99 eV at +1. By these runs those charges are never stable, and in a larger cell the defect may not keep them.", "With the Fermi level less than 0.63 eV below the conduction-band bottom its energy is below zero, so it would form until it had pushed the Fermi level back."]}, "run_times": {"this_property": ["Our DFT code, r²SCAN single point (8 atoms, 75 k-points): 11 s on 4 vCPUs (Intel Xeon Platinum 8488C).", "Our DFT code, HSE06 single point (8 atoms, 75 k-points): 35 s on 16 vCPUs (Intel Xeon).", "Our DFT code, r²SCAN single point with band energies (8 atoms, 147 k-points, bands at 4 k-points): 12 s on 4 vCPUs (Intel Xeon).", "Our DFT code, r²SCAN DFPT Γ-point phonons, permittivity and Born charges with their ground state (8 atoms, 147 k-points, 8×8×8 k-mesh for the density and further k-points of its own for the field's response): 3.2 min on 4 vCPUs (Intel Xeon 6975P-C).", "pydefect, finite-size charge corrections, 23 runs: 2 to 3 s each on 4 vCPUs, summing to 57 s.", "Its runs, timed or not, include those on the perfect crystal, and any on an element, but not those behind its hull of competing phases."]}}